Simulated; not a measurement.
{"formula": "Pd8Si2Se", "space_group": "C2/m", "property": "plasma frequency and Fermi velocity", "method": {"name": "r²SCAN", "program": "The DFT code and BoltzTraP2 26.3.1", "known_error": "In our tests on 28 metals, its plasma frequencies missed the measured ones by 13% in the median and were mostly too high, most of all in the magnets Fe and FeSn, at 1.7 and 2.6 times the measured."}, "notes": ["BoltzTraP2 interpolated the bands from 2799 irreducible k-points. The sums over the Fermi surface are at 300 K, without spin–orbit coupling. The plasma frequency is Drude's, unscreened. All electrons are taken to have one mean free path λ, which isn't calculated. Correlations that make electrons heavier are left out."], "structure": {"cell": {"a": 14.865, "b": 3.9, "c": 6.012, "beta": 108.51}, "sites": [["Pd", "4i", 0.0938, 0, 0.4701], ["Pd", "4i", 0.1751, 0, 0.964], ["Pd", "4i", 0.2948, 0, 0.6798], ["Pd", "4i", 0.4639, 0, 0.2403], ["Si", "4i", 0.3151, 0, 0.3051], ["Se", "2a", 0, 0, 0]], "relaxed_in": "r²SCAN", "starting_structure": "a calculated one from the Alexandria database"}, "values": {"plasma_frequency_eV": 4.13, "rms_fermi_velocity_1e5_m_per_s": 5.58, "resistivity_times_mean_free_path_1e-16_ohm_m2": 16.9, "lowest_plasma_frequency_eV": 3.23, "highest_plasma_frequency_eV": 4.55, "resistivity_times_mean_free_path_along_best_axis_1e-16_ohm_m2": 14.1, "resistivity_times_mean_free_path_along_worst_axis_1e-16_ohm_m2": 24.6}, "ground_state": {"method": "r²SCAN", "program": "dft", "energy_above_hull_meV_per_atom": 25, "magnetic_order": "none"}, "notes_on_the_results": {"notes": ["The plasma frequency is 4.55 eV along b, 4.49 at 5° from c and 3.23 at 5° from the normal to the bc plane, with a root mean square of 4.13. On their own k-mesh, these sums have 0.32 states per eV and atom at the Fermi level.", "The resistivity times λ is 14.1 × 10⁻¹⁶ Ω m² along c, 15.3 along b and 24.6 normal to the bc plane, with a harmonic mean of 16.9."]}, "run_times": {"this_property": ["r²SCAN single point with band energies, 9 runs (11 atoms, 336 k-points): from 17 s (bands at 128 k-points) to 56 s (bands at 933 k-points) on 16 vCPUs (Intel Xeon), summing to 5.8 min.", "BoltzTraP2, band interpolation and Boltzmann transport, 4 runs (11 atoms, 4 bands): from 4 s (128 irreducible k-points) to 42 s (2,799 irreducible k-points) on 4 vCPUs (AMD EPYC), summing to 58 s.", "Together these used 96 vCPU-minutes."]}}